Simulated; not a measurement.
{"formula": "ZnRhF5", "space_group": "C2/c", "property": "point defect", "of": {"defect": "Cl on F's site", "site": ["F", "4e", 0, 0.1179, 0.25]}, "method": {"name": "r²SCAN supercell at one k-point, searched from several starting structures in PBEsol, relaxed in VASP, given its energies by single points in our DFT code, corrected for its size, and set against HSE06's band edges", "program": "VASP 6.6.1 for the supercells' structures, with our DFT code for their energies, our DFT code for the band edges and the permittivity, and pydefect 0.10.1 for the correction", "known_error": "This sort of defect wasn't checked systematically, but donors' levels deeper than 0.1 eV were 0.4 eV from measured ones on average, and anion vacancies' 0.6 eV; formation energies were 0.5 eV off for Schottky and Frenkel pairs, nearly all in halides, and a like calculation of neutral oxygen vacancies was 0.8 eV off. All those tests but the oxygen vacancies' had VASP's energies for the supercells, and not our DFT code's. The cells weren't relaxed again in our DFT code, which would usually change the energies only slightly."}, "notes": ["An electron that might trap itself beside it wasn't sought. Only the nearest neighbours are listed, so longer bonds may be left out. In such a compound of Rh, HSE06's gap may be too wide as well as too narrow, and the levels' depths err with it. The edges' error also passes into the formation energies of charged states, and of those with a shallow or localised carrier.", "The remaining notes are on the crystal's structure and ground state.", "In our tests on compounds of Rh, Ir, Pd, Pt or Au with oxygen or a halogen, the gap in r²SCAN was typically 30 to 50% narrower than HSE06's, which may itself be too wide."], "caution": "Some of these results are doubtful; see the notes after them.", "values": {"host_band_gap_eV": 3.23, "stable_charges": [0], "transition_levels": [], "formation_energy_with_fermi_level_at_valence_band_top_eV": {"0": 0.55}, "formation_energy_with_fermi_level_in_mid_gap_eV": 0.55, "growth_for_these_energies": {"favours_the_defect": "most", "chemical_potentials_from_elements_at_0_K_eV": {"Cl": -1.2, "F": -2.42}, "in_equilibrium_with": ["the phases into which the crystal would decompose, in its place", "Cl₂ gas at 1000 K and 1 bar", "elemental Rh", "solid RhF₃ from the Materials Project"]}}, "structure": {"cell": {"a": 8.333, "b": 6.293, "c": 7.351, "beta": 114.21}, "sites": [["Zn", "4e", 0, 0.4811, 0.25], ["Rh", "4a", 0, 0, 0], ["F", "4e", 0, 0.1179, 0.25], ["F", "8f", -0.035, 0.3059, 0.5337], ["F", "8f", 0.2482, 0.5662, 0.8546]], "relaxed_in": "r²SCAN", "starting_structure": "a calculated one from the Alexandria database"}, "ground_state": {"method": "r²SCAN", "program": "our DFT code", "energy_above_hull_meV_per_atom": 71, "magnetic_order": "none"}, "notes_on_the_results": {"notes": ["Charges from +2 to −2 were calculated, in a supercell of 70 atoms whose images lie 9.7 Å apart. There, at one mean-value k-point, away from Γ, VASP relaxed 19 defect structures with PBEsol, and then, with r²SCAN, the best at each charge that the defect held. A relaxation stops, often at its first step in the second functional, once it is predicted to gain under 4 meV more in the first or 8 meV in the second, and that gain is counted. One that runs out of steps may have up to 50 meV left. The size correction (after Kumagai and Oba) uses a static permittivity of 5.1 to 12.5 by axis. Of three sites it is on the one that is lowest at a charge of 0, by 0.29 and 0.37 eV in PBEsol. Its other charges were started only there, and on another site its levels may differ.", "Aligned by the mean electrostatic potential, HSE06's valence-band top lies 1.28 eV below r²SCAN's, and its conduction-band bottom 0.65 eV above r²SCAN's, whose gap is 1.29 eV with the supercell's settings. Unless it is said below, a deep level stays put while those edges move, so its depth changes by that edge's shift.", "The formation energies and levels are from single points in our DFT code with r²SCAN, at the same k-point, on the structures that VASP relaxed: the perfect cell's and the defect's at a charge of 0, and also as the trapped hole distorts it. The elements' energies are our DFT code's too, as the chemical potentials are. The structures, the spins, the orbitals that decide which states count and the relaxation that follows a capture are VASP's. So are r²SCAN's own gap and band edges above, and the energy by which the perfect crystal traps a carrier, which therefore compares only roughly with the energies here.", "At a charge of 0, it has 2 Rh at 2.22 Å and 1 Zn at 2.47 Å, where F had 2 Rh at 1.98 Å and 1 Zn at 2.29 Å, and lies 0.7 Å off the site. At a charge of +1 the defect has the localised hole. 75% of its orbital is on one Rh, with 13% in all on two F nearby. The Rh's 6 bonds to F, of 1.98 Å, shorten by between 0.02 and 0.08 Å.", "These energies put the crystal 71 meV per atom above its competing phases of other formulas, so it is taken as level with them, which narrows the chemical potentials' range or fixes them.", "The following capture's numbers are only for information, and aren't settled, since the energy of one of its two charges isn't. At a charge of +1 the defect can capture an electron from the conduction-band bottom, which frees 2.43 eV. The atoms then move, by 2.7 amu^½ Å in mass-weighted distance, and give 0.87 eV to phonons, so the emission peaks at 1.56 eV. Of that relaxation, 0.32 eV is the correction for the cell's size, mostly for the ions' polarisation beyond it. The motion and its forces are only those within the cell. By the forces that set off that motion, the phonons' mean energy is 67 meV, and so the Huang–Rhys factor is 13. That makes the band 0.57 eV wide at half its height in the cold, and 0.62 eV at 300 K. The two states' parabolas cross 0.69 eV up, which is the classical barrier to capture without light. Any error in HSE06's gap passes into these energies.", "A hole traps itself beside it by 0.77 eV, and in the perfect crystal by 0.76 eV, both by VASP, so the defect hardly binds it, and the energy and levels at a charge of +1 aren't counted.", "These numbers aren't settled, and are only for information. With the Fermi level at the valence-band top, the formation energy came out at −0.25 eV at a charge of +1. A localised carrier's energy is from an orbital of the distorted cell without it, and moves with its band edge from r²SCAN to HSE06. Counted from the valence-band top, the runs put the level (+1/0) at 0.80 eV.", "Cl₂ and F₂ are taken as no richer than at 1000 K and 1 bar, and all else is at 0 K. No growth is in equilibrium with so unstable a crystal. Its own atoms' chemical potentials are on average 0.07 eV higher than those that are used, and one element's may be many times that, which would shift the formation energies, but not the levels. The supercell's shape and volume were held, and the strain around this Cl reaches its images, so the formation energies may be too high or too low.", "The remaining notes are on the crystal's structure and ground state.", "The crystal's relaxation moved far from the starting structure."]}, "run_times": {"this_property": ["Our DFT code, r²SCAN single point (14 atoms, 63 k-points): 5 s on 4 vCPUs (AMD EPYC).", "Our DFT code, HSE06 single point with band energies (14 atoms, 98 k-points, bands at 2 k-points): 72 s on 16 vCPUs (Intel Xeon).", "Our DFT code, r²SCAN single point with band energies (14 atoms, 128 k-points, bands at 4 k-points): 7 s on 4 vCPUs (AMD EPYC).", "Our DFT code, r²SCAN DFPT Γ-point phonons, permittivity and Born charges with their ground state (14 atoms, 147 k-points, further k-points of its own for the field's response): 86 s on 16 vCPUs (Intel Xeon).", "pydefect, finite-size charge corrections, 24 runs: 2 to 5 s each on 4 vCPUs, summing to 76 s.", "Our DFT code, r²SCAN single point, 3 runs (70 atoms, 1 k-point): 18 to 22 s each on 4 vCPUs (Intel Xeon), summing to 60 s.", "Our DFT code, r²SCAN single point with band energies (14 atoms, 128 k-points, bands at 15 k-points): 14 s on 4 vCPUs (Intel Xeon).", "Its runs, timed or not, include those on the perfect crystal, and any on an element, but not those behind its hull of competing phases."]}}